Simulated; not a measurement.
{"film": "amorphous In–Ga–Zn oxide (In:Ga:Zn = 1:2:1)", "defect": "an oxygen vacancy", "method": "Plane-wave PAW DFT in VASP 6.6.1, with the potentials In_d, Ga_d_GW, Zn, O and H, at 450 eV, in a periodic amorphous cell of about 72 metal atoms, made self-consistent at the one k-point (¼, ¼, ¼). Each run begins with a rough one in PBEsol, which in a charged cell gives a BRMIX warning, as it starts from neutral atoms. Every run is a single point at a structure that r²SCAN relaxed in our DFT code, in a cell that a learned potential had quenched. A defect's structure is a minimum from a search about one site. It needn't be the lowest there, nor its charge the stable one. The cell has one defect for about 100 O, and a uniform background cancels any charge. Its O are matched to the perfect film's by the least movement, which also names any vacant site, and a distance from the defect is from the nearest of that site and its H. The O K edge is the absorption of X-rays by one O's 1s electron, in the dipole approximation, as the mean of three polarisations. The cell is made self-consistent, without spin, with a whole 1s electron or half of one taken from that O and from the cell, in the meta-GGA r²SCAN or LAK. With that density held, the empty levels are found at four special k-points. A line's energy is its level, plus the cost in total energy of the whole hole in the same functional, plus one constant for each method, which puts crystalline ZnO's highest peak at 537.6 eV, the median of seven published spectra, which span 1.1 eV. Lines are Gaussians, 1 eV wide at half height, and there are no vibrations or excitations of a second electron. Everything is for 528 to 548 eV. The edge is where the cross-section first reaches 0.25 Mb, the mean energy is weighted by it, and a peak is a maximum that stands out by 3% of the highest. An initial-state shift is the depth of r²SCAN's 1s level with no hole, less the mean in the perfect cell. For that, the levels of the half of the atoms that lie furthest from the defect are aligned with the perfect cell's. The O is the hydroxyl's, or at a vacancy the one within 4 Å whose level the vacancy changes most, up or down. It's compared with the O at the same site of the perfect film. A film's spectrum would be the mean over all its O. The initial-state shifts aren't corrected for the charged defect's periodic images or background. In, Ga and Zn count as bonded to O within 2.65, 2.35 and 2.5 Å, and to H within 2.45, 2.2 and 2.25, and H to O within 1.3.", "film's_making": "The film is modelled by 8 cubic, periodic and stoichiometric cells of 171 atoms, with no surface and no hydrogen of their own. A learned potential cooled each from a melt, at 10 K/ps from 1,900 to 700 K, at no pressure. r²SCAN relaxed the cells to zero pressure, though a cube keeps a shear stress of about 1 GPa, and aged them: it put a vacancy (neutral, and +2) or a proton at each O, or a hydride beside each metal atom, relaxed, undid that and relaxed again, and kept any form that was over 0.04 eV lower with no O–O or metal–metal bond. A wider search can still find lower ones. A sputtered or ALD film isn't made so, and its structure may differ.", "known_errors": "At three sites in r²SCAN with a whole hole, a 3×3×3 mesh in place of the four k-points changed the cross-section by 1% on average, and moved the edge and peaks by at most 0.1 eV, though a faint peak can come or go. No larger cell was tried, and no second code has repeated a spectrum.", "lab_check": "Six measured peaks of crystalline β-Ga₂O₃, In₂O₃ and Mg(OH)₂ were compared with our nearest ones. On the scale that we had fixed beforehand, from the highest peaks of ZnO and MgO, r²SCAN's with a whole hole were 1.0 eV off on average, or 30% of the peaks' spacing, which misses our bar of 15%. That matched different peaks of MgO, so after seeing the spectra we set the scale here on ZnO alone. On it the miss is 0.5 eV (15%) with a whole hole in either functional, which is no fresh test. Half a hole does as well on the oxides, but gives no separate first peak in the hydroxide. The heights weren't checked, and we found no measured spectrum of a film like these or of a defect.", "series": "O K edges: oxygen vacancies in amorphous In–Ga–Zn oxide (In:Ga:Zn = 1:2:1)", "cell": {"name": "cell 3, site 125", "atoms_with_no_defect": "In18 Ga36 Zn18 O99", "side_Å": 12.83, "film's_density_g/cm³": 5.66}, "charge": "+2", "metals_about_the_vacant_site_in_the_perfect_film": "Ga2Zn", "atoms_within_4_Å_of_the_defect_or_described_below,_by_their_numbers_in_this_cell,_xyz_in_Å": "the vacant site: 0.00 0.00 0.00; Zn 55: 0.64 -0.16 2.07; Ga 40: -1.90 0.80 -0.92; O 79: 1.85 -1.32 1.19; O 132: 1.43 -0.62 -2.06; Ga 31: 1.91 -1.66 -0.62; O 139: -1.74 -0.58 -2.20; O 141: -1.55 2.45 0.20; O 116: -0.46 1.39 2.52; O 162: 2.57 1.45 0.46; O 74: 0.58 -2.86 -1.07; O 90: -3.11 0.20 0.30; Zn 57: -0.08 -1.89 -2.66; O 122: -1.58 1.98 -2.31; Zn 56: -2.45 1.61 1.86; O 143: -0.50 -1.43 3.16; O 85: 1.44 2.09 -2.41; Ga 33: 2.14 2.69 -0.80; In 6: 0.06 3.21 1.65; O 148: -2.53 -2.49 1.15; Ga 43: 2.46 0.60 -2.96; Zn 64: -1.05 -3.08 2.28", "O": "atom 141", "is": "the most changed O within 4 Å", "neighbours_(and_how_many_O_each_metal_has)": "Ga at 1.93 Å (4 O), Ga at 2.02 Å (4 O), Zn at 2.07 Å (5 O), In at 2.30 Å (5 O)", "from_the_defect_Å": 2.9, "in_the_perfect_film": "Ga at 1.83 Å (4 O), Zn at 1.96 Å (5 O), In at 2.14 Å (5 O)", "moved_from_there_Å": 0.48, "initial-state_shift_in_r²SCAN_eV": 0.87, "of_which_the_change_from_the_perfect_film_eV": 1.08, "absorption_in_the_perfect_film": {"cross-section_in_Mb_at_every_0.5_eV_from_528_eV": {"r²SCAN, whole hole": "0.00 0.00 0.00 0.00 0.00 0.00 0.02 0.09 0.24 0.45 0.62 0.82 1.02 0.94 0.77 0.74 0.82 0.91 0.93 0.79 0.63 0.57 0.61 0.71 0.74 0.62 0.47 0.41 0.43 0.44 0.41 0.36 0.34 0.32 0.28 0.28 0.31 0.34 0.35 0.34 0.34", "r²SCAN, half a hole": "0.00 0.00 0.00 0.00 0.00 0.02 0.06 0.13 0.26 0.39 0.55 0.79 0.97 0.92 0.80 0.76 0.82 1.00 1.13 1.01 0.80 0.69 0.77 0.90 0.92 0.77 0.63 0.60 0.61 0.58 0.51 0.46 0.42 0.37 0.34 0.35 0.37 0.38 0.38 0.38 0.40", "LAK, whole hole": "0.00 0.00 0.00 0.00 0.00 0.00 0.03 0.10 0.25 0.46 0.61 0.82 1.02 0.94 0.77 0.73 0.80 0.87 0.88 0.75 0.60 0.55 0.58 0.67 0.71 0.61 0.46 0.40 0.41 0.43 0.40 0.35 0.33 0.31 0.28 0.27 0.31 0.34 0.34 0.33 0.33"}, "peaks_in_eV_(and_Mb)": {"r²SCAN, whole hole": "534.1 (1.03), 536.8 (0.94), 539.8 (0.75), 542.4 (0.44)", "r²SCAN, half a hole": "534.1 (0.97), 537.0 (1.13), 539.8 (0.94)", "LAK, whole hole": "534.1 (1.03), 536.8 (0.89), 539.9 (0.71), 542.5 (0.43)"}, "edge_eV": {"r²SCAN, whole hole": 532.02, "r²SCAN, half a hole": 531.98, "LAK, whole hole": 531.99}, "mean_energy_eV": {"r²SCAN, whole hole": 538.54, "r²SCAN, half a hole": 538.86, "LAK, whole hole": 538.51}}, "absorption_with_the_defect": {"cross-section_in_Mb_at_every_0.5_eV_from_528_eV": {"r²SCAN, whole hole": "0.00 0.00 0.00 0.00 0.00 0.00 0.04 0.14 0.29 0.63 0.87 0.89 0.93 1.01 0.93 0.79 0.77 0.76 0.67 0.56 0.47 0.49 0.55 0.58 0.62 0.69 0.71 0.64 0.54 0.48 0.47 0.48 0.48 0.41 0.34 0.30 0.30 0.32 0.33 0.31 0.32", "r²SCAN, half a hole": "0.00 0.00 0.00 0.00 0.00 0.01 0.06 0.17 0.38 0.63 0.77 0.81 0.95 1.13 1.00 0.87 0.94 0.96 0.86 0.67 0.59 0.61 0.61 0.64 0.73 0.84 0.89 0.81 0.70 0.63 0.62 0.63 0.56 0.48 0.41 0.39 0.39 0.38 0.36 0.36 0.37", "LAK, whole hole": "0.00 0.00 0.00 0.00 0.00 0.02 0.09 0.19 0.33 0.63 0.79 0.81 0.90 1.01 0.93 0.78 0.77 0.74 0.63 0.52 0.45 0.47 0.52 0.54 0.57 0.65 0.68 0.63 0.54 0.47 0.46 0.48 0.49 0.42 0.34 0.29 0.29 0.31 0.32 0.32 0.33"}, "peaks_in_eV_(and_Mb)": {"r²SCAN, whole hole": "534.5 (1.01), 540.8 (0.71)", "r²SCAN, half a hole": "534.5 (1.13), 536.3 (0.97), 540.9 (0.89)", "LAK, whole hole": "534.5 (1.01), 540.9 (0.68), 543.8 (0.49)"}, "edge_eV": {"r²SCAN, whole hole": 531.9, "r²SCAN, half a hole": 531.73, "LAK, whole hole": 531.79}, "mean_energy_eV": {"r²SCAN, whole hole": 538.57, "r²SCAN, half a hole": 538.82, "LAK, whole hole": 538.55}}, "change_from_the_perfect_film_eV": {"edge": {"r²SCAN, whole hole": -0.12, "r²SCAN, half a hole": -0.25, "LAK, whole hole": -0.2}, "mean energy": {"r²SCAN, whole hole": 0.03, "r²SCAN, half a hole": -0.04, "LAK, whole hole": 0.03}}, "run_times": ["r²SCAN ground state, with core levels and field gradients, in VASP, 2 runs (170 to 171 atoms): 644 to 829 s each on 16 vCPUs (Intel Xeon).", "r²SCAN single point with a core hole, and its absorption at that density, in VASP, 2 runs (170 to 171 atoms): 1,445 to 2,546 s each on 16 vCPUs (AMD EPYC).", "r²SCAN single point with half a core hole, and its absorption at that density, in VASP, 2 runs (170 to 171 atoms): 1,791 to 2,804 s each on 16 vCPUs (AMD EPYC, Intel Xeon).", "LAK single point with a core hole, and its absorption at that density, in VASP, 2 runs (170 to 171 atoms): 2,178 to 2,606 s each on 16 vCPUs (AMD EPYC).", "LAK ground state, with core levels and field gradients, in VASP, 2 runs (170 to 171 atoms): 876 to 962 s each on 16 vCPUs (AMD EPYC, Intel Xeon)."]}